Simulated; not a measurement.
{"formula": "CsHB2P2O9", "space_group": "P2_1/c", "property": "refractive index and optical absorption", "method": {"name": "r²SCAN by independent particles, moved to HSE06's gap, without excitons, local fields, phonons or spin–orbit coupling", "program": "dft", "known_error": "In our tests on 54 crystals with direct gaps over 1.2 eV, it missed the refractive index measured below the gap by 3% on average, while Abbe numbers were about a quarter too high, and absorption near the edge was often only half the measured."}, "notes": ["The onsets share the error of HSE06's gap. In our tests on 19 crystals other than halides to which it gave over 6 eV, HSE06 missed the measured gap, mostly an edge of absorption, by 0.65 eV on average, and was usually too narrow.", "The remaining notes are on the crystal's structure and ground state.", "The gap in r²SCAN is typically 20 to 30% too narrow, by our tests."], "structure": {"cell": {"a": 6.83, "b": 12.399, "c": 8.998, "beta": 98.2}, "sites": [["Cs", "4e", 0.2221, 0.1188, 0.1884], ["H", "4e", 0.2758, 0.5141, 0.4024], ["B", "4e", 0.1139, 0.6365, 0.9719], ["B", "4e", 0.4247, 0.6427, 0.8613], ["P", "4e", 0.2196, 0.0397, 0.6686], ["P", "4e", 0.3628, 0.7055, 0.5593], ["O", "4e", 0.1007, 0.1331, 0.5884], ["O", "4e", 0.138, 0.5707, 0.1154], ["O", "4e", 0.1486, 0.7494, 0.0202], ["O", "4e", 0.1998, 0.0463, 0.8374], ["O", "4e", 0.234, 0.6002, 0.8677], ["O", "4e", 0.3753, 0.593, 0.5031], ["O", "4e", 0.4354, 0.0501, 0.6428], ["O", "4e", 0.4354, 0.7141, 0.7296], ["O", "4e", 0.4991, 0.7114, 0.9929]], "relaxed_in": "r²SCAN", "starting_structure": "a calculated one from the Materials Project"}, "values": {"refractive_index_at_long_wavelengths": 1.56, "electronic_permittivity": 2.44, "refractive_index_at_589_nm": 1.57, "refractive_index_at_589_nm_by_polarisation": {"at 36° from c": 1.56, "at 44° from a": 1.57, "along b": 1.58}, "birefringence_at_long_wavelengths": 0.019, "birefringence_at_589_nm": 0.02, "abbe_number": 93, "onset_of_direct_absorption_at_1_per_μm_eV": 8.87, "onset_above_band_gap_eV": 0.96, "onset_of_direct_absorption_at_10_per_μm_eV": 9.74, "direct_absorption_at_589_nm_per_μm": 0, "efficiency_of_an_ideal_solar_cell_0.5_μm_thick_by_direct_absorption_percent": 0.0}, "ground_state": {"method": "r²SCAN", "program": "dft", "energy_above_hull_meV_per_atom": 0, "magnetic_order": "none"}, "notes_on_the_results": {"notes": ["Every transition is moved up by 1.15 eV, which makes the least direct gap 7.90 eV, as in HSE06. That is also its band gap.", "The transition across r²SCAN's least direct gap, at Γ, is weak: its Kane energy 2|p|²/m is 0.16 eV, as a mean over polarisations. That is summed over the 3 transitions within about 0.03 eV of the lowest. The first transition at that point whose mean Kane energy is 1 eV or more lies 1.51 eV higher.", "Direct absorption that is under 1 per μm, but can still matter in a thick piece, begins at the least direct gap of 7.90 eV.", "Some polarisation reaches 1 per μm at 8.65 eV, and at 8.98 eV all of them do, a spread of 0.33 eV. The first polarisation lies at 39° from c and the last at 26° from a, 85° apart.", "Up to 15 eV, the mean ε₂, smoothed by 0.1 eV, has a peak of 2.7 at 12.1 eV."]}, "run_times": {"this_property": ["HSE06 single point with band energies (60 atoms, 8 k-points, bands at 4 k-points): 30 s on 32 vCPUs (AMD EPYC).", "r²SCAN single point with independent-particle optics (60 atoms, 24 k-points, 349 bands, k·p interpolation between the k-points): 59 s on 16 vCPUs (AMD EPYC).", "r²SCAN single point with independent-particle optics (60 atoms, 24 k-points, 1 k-point for the optics, 126 empty bands): 34 s on 16 vCPUs (AMD EPYC).", "Together these used 41 vCPU-minutes."]}}